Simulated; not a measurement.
{"formula": "SrRh2GaSi", "space_group": "P4/nmm", "property": "Bader charges", "method": {"name": "r²SCAN, with Bader's analysis of the density", "program": "our DFT code", "known_error": "In our tests on over 100 crystals, our DFT code's and VASP's mean charges of an element differed by 0.01 e in the median, and by about 0.3 e at most, in perchlorates, where our DFT code's match a calculation with all the electrons."}, "notes": ["Sites are numbered by element in the order of the structure's list, and are given only where an element's atoms differ by 0.05 e or more.", "A Bader charge is not an oxidation state: in a salt it's usually smaller, and in an alloy it also counts how the atoms share the space.", "Our own script averages the atoms' charges, and gives any maximum of the density on a bond between two like atoms of a non-metal or metalloid to those atoms.", "Electrons between the atoms, as in an electride, count as an atom's unless the density has a maximum there."], "structure": {"origin_choice": 2, "cell": {"a": 4.215, "c": 10.154}, "sites": [["Sr", "2c", 0.25, 0.25, 0.2491], ["Rh", "2a", 0.75, 0.25, 0], ["Rh", "2c", 0.25, 0.25, 0.6417], ["Ga", "2b", 0.75, 0.25, 0.5], ["Si", "2c", 0.25, 0.25, 0.8822]], "relaxed_in": "r²SCAN", "starting_structure": "a calculated one from the Open Quantum Materials Database"}, "values": {"mean_charges_e": {"Sr": 1.38, "Rh": -1.04, "Ga": 0.25, "Si": 0.44}, "charges_of_unlike_sites_e": {"Rh1": -0.94, "Rh2": -1.14}, "mean_basin_volumes_Å3": {"Sr": 16.8, "Rh": 21.6, "Ga": 15.7, "Si": 14.4}}, "ground_state": {"method": "r²SCAN", "program": "our DFT code", "energy_above_hull_meV_per_atom": 13, "magnetic_order": "none"}, "run_times": {"this_property": ["Our DFT code, r²SCAN single point with Bader charges (10 atoms, 486 k-points): 37 s on 4 vCPUs (AMD EPYC)."]}}